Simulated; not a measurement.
{"formula": "RbCaAs", "space_group": "P4/nmm", "property": "band gap", "method": {"name": "HSE06, without phonons or spin–orbit coupling, but for the values that name the coupling", "program": "dft", "known_error": "In our tests on 150 semiconductors to which it gave 1 to 4 eV, HSE06 missed the measured gap by 0.3 eV on average, and was up to about 1 eV too narrow in ionic ones."}, "notes": ["HSE06's band edges were sought on its k-mesh, at points where the ground state's bands lie at or near their edges, and where its own levels pointed to a narrower gap. So a place that symmetry doesn't fix is usually taken from those bands, and is only rough.", "Coordinates of k are in the reciprocal axes of the conventional cell."], "values": {"band_gap_eV": 2.11, "gap_type": "indirect", "valence_top_at": "near k = (0.4, 0.4, 0)", "conduction_bottom_at": "Γ", "least_direct_gap_eV": 2.32, "least_direct_gap_at": "Γ", "band_gap_with_spin_orbit_eV": 2.1}, "structure": {"origin_choice": 2, "cell": {"a": 5.114, "c": 7.887}, "sites": [["Rb", "2c", 0.25, 0.25, 0.3733], ["Ca", "2a", 0.75, 0.25, 0], ["As", "2c", 0.25, 0.25, 0.8135]], "relaxed_in": "r²SCAN+rVV10", "starting_structure": "a calculated one from the Materials Project"}, "ground_state": {"method": "r²SCAN+rVV10", "program": "dft", "energy_above_hull_meV_per_atom": 0, "band_gap_eV": 1.87, "magnetic_order": "none"}, "notes_on_the_results": {"notes": ["The gap with spin–orbit coupling is HSE06's, less the 0.01 eV that the coupling takes from the gap in r²SCAN on this structure."]}, "run_times": {"this_property": ["HSE06 single point with band energies (6 atoms, 75 k-points, bands at 5 k-points): 14 s on 16 vCPUs (AMD EPYC).", "r²SCAN single point, 2 runs (6 atoms): 6 s (75 k-points) and 7 s (192 k-points) on 4 vCPUs (AMD EPYC).", "r²SCAN single point with band energies, 2 runs (6 atoms, 75 k-points): 5 s (bands at 6 k-points) and 10 s (bands at 39 k-points) on 4 vCPUs (AMD EPYC).", "r²SCAN+SOC single point with band energies (6 atoms, 75 k-points, with a search for the band edges over many further k-points): 7 s on 16 vCPUs (AMD EPYC).", "Together these used 7.5 vCPU-minutes.", "Of these, the runs added for a study of the band edges with spin–orbit coupling (methods run: r²SCAN, r²SCAN+SOC) used 3.7 vCPU-minutes.", "A calculation may also rest on runs that weren't added for it."]}}